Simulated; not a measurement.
{"reaction": "SiHBr3 → SiHBr2 + Br", "what": "Loss of Br from tribromosilane as a radical, in the gas", "about": "Each species is calculated as one uncharged molecule in vacuum, in its lowest form found, whatever its form in a real solid, liquid or vapour. Molecules are chosen to fill series, and some have never been made.", "series": ["Loss of Br from MHBr3 as a radical, in the gas", "Loss of X from SiHX3 as a radical, in the gas", "Loss of Br from SiBrₙH₄₋ₙ as a radical, in the gas"], "method": {"program": "The DFT code, in Gaussian basis sets, with all electrons and scalar relativity (X2C).", "structures": "Shapes, conformers and spins were searched with the learned potential OrbMol-v2. The lowest few of each spin were then relaxed in PBE0-D3(BJ), which also gave the harmonic vibrations. That used x2c-TZVPPall on C and H, and the energies' basis on other atoms.", "energies": "Single points on those structures, each with a search for lower electronic states, in x2c-TZVPPall (quadruple zeta from K on) with added diffuse functions, and with no counterpoise correction. Open shells are unrestricted, and so is a singlet where that lowers it. Each species has the spin that is lowest in ωB97M-V, which is the main method. ωB97M(2) is a double hybrid.", "CCSD(T)": "On restricted Hartree–Fock orbitals, in x2c-TZVPPall, plus MP2's change on going to x2c-QZVPPall with added diffuse functions. Hf to Hg instead have cc-pwCVTZ-PP and cc-pwCVQZ-PP, with core potentials. The valence is correlated, with any shells just under it, and the rest is frozen. It isn't extrapolated to a complete basis.", "thermal_terms": "An ideal gas at 1 bar, of rigid rotors with PBE0-D3(BJ)'s unscaled harmonic vibrations. The entropy of modes under about 100 cm⁻¹ is damped by Grimme's formula. Only one conformer counts, so entropies and free energies of floppy molecules are rough. All the methods share these terms, and the spin–orbit shift.", "charges_and_bond_orders": "Intrinsic charges and spin populations come from the DFT code's own form of intrinsic atomic orbitals, and bond orders are Wiberg–Mayer indices in similar orbitals.", "spin_orbit_coupling": "Only degenerate radicals' first-order lowering is counted, from their PBE0 orbitals, or for a free atom from the DFT code's built-in PBE atom."}, "check_against_measurements": "On 36 measured main-group bond enthalpies (nearly all to H, halogens or alkyls, and none of them to Ga or In), ωB97M-V is off by a mean of 10 kJ/mol (3.1%), and passes the marks that were set beforehand. Its changes between like molecules are 18% off, and 40 of the 40 clear ones have the right sign. The other methods' mean errors are PBE0-D3(BJ) 4.7% on 39, r²SCAN-D4 5.4% on 39, ωB97M(2) 3.3%, CCSD(T) 3.3% on 38. Cases that the two ωB97M functionals were probably fitted to don't count for those.", "check_of_the_search": "Of 139 random reactions that were searched again, with 2.5 times the effort and other random starts, 0 of 263 species and 2 of 32 saddles came out over 4 kJ/mol lower. The largest fall in a barrier was 41 kJ/mol (13%). The reaction enthalpies moved by a mean of 0.1 kJ/mol (0.04%). That leaves out 1 whose repeat hadn't ended.", "products_less_reactants": {"enthalpy_at_298_K_kJ_per_mol": {"ωB97M-V": 373.8, "PBE0-D3(BJ)": 368.0, "r²SCAN-D4": 365.9, "ωB97M(2)": 381.1, "CCSD(T)": 377.4}, "agreement": "The 5 values agree on its sign. They span 15 kJ/mol, or 4% of ωB97M-V's.", "its_parts_kJ_per_mol": {"ωB97M-V electronic energy": 393.3, "spin–orbit shift": -15.4, "PBE0-D3(BJ) zero-point energy": -6.2, "heating to 298 K": 2.2}, "PBE0-D3(BJ)_entropy_at_298_K_J_per_mol_K": 147, "ωB97M-V_Gibbs_energy_at_1_bar_kJ_per_mol": {"298 K": 330, "500 K": 300, "700 K": 270}, "D3(BJ)_dispersion's_part_of_PBE0's_value_kJ_per_mol": 7.5}, "the_broken_bond_in_PBE0-D3(BJ)": {"ligand": "Br", "distances_Å": {"Si–Br": 2.196}, "bond_order": 0.95, "relaxed_force_constant_N_per_m": 239, "ligand's_intrinsic_charge_e": -0.23, "ligand's_Bader_charge_e": -0.68, "electronic_energy_to_part_the_unrelaxed_fragments_kJ_per_mol": 387, "their_relaxation_afterwards_kJ_per_mol": {"the rest": -1, "the ligand": 0}}, "ceilings_on_the_rate": {"method": "A rough ceiling, as no path was searched: the equilibrium constant, times the rate at which the two products would rejoin if every collision of hard spheres 5 Å across did so, and at most kT/h. A barrier to rejoining, a change of spin or the need to line up makes the real rate lower, perhaps by powers of ten. It's the forward rate alone, in the high-pressure limit, so a small molecule at a reactor's pressure can be far slower, and a surface far faster. The rates aren't checked against measurements, and an error of 10 kJ/mol changes one 8-fold at 300 °C. The methods share their entropies, whose error can be tenfold too, and isn't in the spread.", "200 °C": {"log10_of_the_rate_per_s": {"ωB97M-V": -23.8, "PBE0-D3(BJ)": -23.2, "r²SCAN-D4": -23.0, "ωB97M(2)": -24.7, "CCSD(T)": -24.2}, "spread_across_methods_in_powers_of_ten": 1.7, "in_ωB97M-V": {"set_by": "the products' parting", "ΔH_kJ_per_mol": 374, "log10_of_the_prefactor_of_exp(−ΔH/RT)_per_s": 17.4}}, "300 °C": {"log10_of_the_rate_per_s": {"ωB97M-V": -16.7, "PBE0-D3(BJ)": -16.1, "r²SCAN-D4": -15.9, "ωB97M(2)": -17.3, "CCSD(T)": -17.0}, "spread_across_methods_in_powers_of_ten": 1.4, "in_ωB97M-V": {"set_by": "the products' parting", "ΔH_kJ_per_mol": 374, "log10_of_the_prefactor_of_exp(−ΔH/RT)_per_s": 17.4}}, "400 °C": {"log10_of_the_rate_per_s": {"ωB97M-V": -11.6, "PBE0-D3(BJ)": -11.2, "r²SCAN-D4": -11.0, "ωB97M(2)": -12.2, "CCSD(T)": -11.9}, "spread_across_methods_in_powers_of_ten": 1.2, "in_ωB97M-V": {"set_by": "the products' parting", "ΔH_kJ_per_mol": 373, "log10_of_the_prefactor_of_exp(−ΔH/RT)_per_s": 17.4}}}, "species": [{"species": "SiHBr3", "name": "tribromosilane", "formula": "HBr3Si", "spin": "singlet", "starts_relaxed": {"by the learned potential": 16, "by DFT, until clearly higher": 3}, "in_PBE0-D3(BJ)": {"bonds_to_the_centre": [{"ligand": "H", "count": 1, "distances_Å": {"Si–H": 1.471}, "bond_order": 0.87, "relaxed_force_constant_N_per_m": 299, "ligand's_intrinsic_charge_e": -0.11}, {"ligand": "Br", "count": 3, "distances_Å": {"Si–Br": 2.196}, "bond_order": 0.95, "relaxed_force_constant_N_per_m": 239, "ligand's_intrinsic_charge_e": -0.23}], "angles_degrees": {"Br–Si–Br": [110], "Br–Si–H": [109]}, "centre's_charge_e": {"intrinsic": 0.8, "Bader": 2.68}, "dipole_moment_D": 0.62, "highest_filled_level_eV": -8.55, "orbital_gap_eV": 7.35, "zero_point_energy_kJ_per_mol": 32.9, "entropy_at_298_K_J_per_mol_K": 348, "strongest_harmonic_infrared_bands_[cm⁻¹,km/mol]": [[165, 1], [360, 11], [479, 213], [764, 253], [2284, 40]], "atoms_Å": "Si 0.000 0.000 0.000; H -0.198 -1.039 -1.022; Br -1.946 0.879 0.514; Br 0.903 -0.914 1.781; Br 1.333 1.549 -0.805"}}, {"species": "SiHBr2", "name": "dibromohydridosilicon", "formula": "HBr2Si", "spin": "doublet", "⟨S²⟩_in_ωB97M-V": 0.752, "starts_relaxed": {"by the learned potential": 16, "by DFT, until clearly higher": 3}, "in_PBE0-D3(BJ)": {"bonds_to_the_centre": [{"ligand": "H", "count": 1, "distances_Å": {"Si–H": 1.489}, "bond_order": 0.91, "relaxed_force_constant_N_per_m": 270, "ligand's_intrinsic_charge_e": -0.1}, {"ligand": "Br", "count": 2, "distances_Å": {"Si–Br": 2.212}, "bond_order": 1.03, "relaxed_force_constant_N_per_m": 226, "ligand's_intrinsic_charge_e": -0.22}], "angles_degrees": {"Br–Si–Br": [111], "Br–Si–H": [108]}, "centre's_charge_e": {"intrinsic": 0.54, "Bader": 1.96}, "centre's_intrinsic_spin_population": 0.76, "dipole_moment_D": 0.86, "highest_filled_level_eV": -6.68, "orbital_gap_eV": 3.42, "zero_point_energy_kJ_per_mol": 26.7, "entropy_at_298_K_J_per_mol_K": 320, "strongest_harmonic_infrared_bands_[cm⁻¹,km/mol]": [[390, 22], [463, 107], [609, 14], [716, 84], [2172, 62]], "atoms_Å": "Si 0.000 0.000 0.000; H 1.089 -0.797 -0.630; Br 0.695 2.095 0.139; Br -0.383 -0.850 2.006"}}, {"species": "Br", "name": "bromine atom", "formula": "Br", "smiles": "[Br]", "spin": "doublet", "⟨S²⟩_in_ωB97M-V": 0.752}], "run_times": ["search over shapes, conformers and spins, with the learned potential OrbMol-v2, 2 runs (4 to 5 atoms): 15 to 18 s each on 4 vCPUs (AMD EPYC).", "PBE0-D3(BJ) relaxations and vibrations, in the DFT code, 3 runs (1 to 5 atoms): 7 to 426 s each on 4 vCPUs (AMD EPYC, Intel Xeon).", "single points in four functionals, with PBE0's charges and bond orders, in the DFT code, 3 runs (1 to 5 atoms): 12 to 45 s each on 4 vCPUs (AMD EPYC, Intel Xeon).", "CCSD(T) in a triple-zeta basis, and MP2 in a quadruple-zeta one, in the DFT code, 2 runs (4 to 5 atoms): 26 to 35 s each on 8 vCPUs (AMD EPYC).", "CCSD(T) in a triple-zeta basis, and MP2 in a quadruple-zeta one, in the DFT code (1 atoms): 4 s on 4 vCPUs (AMD EPYC).", "PBE0-D3(BJ) single points of the two unrelaxed fragments, in the DFT code (4 atoms): 10 s on 4 vCPUs (AMD EPYC)."]}